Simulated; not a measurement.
{"formula": "Sc5Ag4Ga", "space_group": "P4/mmm", "property": "electric field gradients and quadrupole couplings", "method": {"name": "r²SCAN", "program": "dft", "known_error": "In our tests on 74 crystals, 83 quadrupole couplings of various elements lay typically 10% from the measured ones, and within 25% four times in five, though small ones can be far off."}, "notes": ["The gradients are for atoms at rest. Vzz is the tensor's principal value of largest size. A coupling is the size of eQVzz/h, for the isotope's tabulated quadrupole moment Q (Stone, IAEA, INDC(NDS)-0833, 2021). A site's number counts its element's sites in the structure's order."], "caution": "Some of these results are doubtful; see the notes after them.", "structure": {"cell": {"a": 3.396, "c": 17.066}, "sites": [["Sc", "1a", 0, 0, 0], ["Sc", "2g", 0, 0, 0.2018], ["Sc", "2g", 0, 0, 0.4035], ["Ag", "2h", 0.5, 0.5, 0.0997], ["Ag", "2h", 0.5, 0.5, 0.3041], ["Ga", "1d", 0.5, 0.5, 0.5]], "relaxed_in": "r²SCAN", "starting_structure": "a calculated one from the Alexandria database"}, "values": {"sites": {"Sc1": {"Vzz_1e21_V_per_m2": 0.03}, "Sc2": {"Vzz_1e21_V_per_m2": -0.66, "asymmetry": 0.0, "isotope": "45Sc", "quadrupole_coupling_size_MHz": 3.53, "highest_NQR_line_MHz": 0.756}, "Sc3": {"Vzz_1e21_V_per_m2": -0.12, "asymmetry": 0.0, "isotope": "45Sc", "quadrupole_coupling_size_MHz": 0.631, "highest_NQR_line_MHz": 0.135}, "Ag1": {"Vzz_1e21_V_per_m2": null}, "Ag2": {"Vzz_1e21_V_per_m2": 1.04, "asymmetry": 0.0}, "Ga": {"Vzz_1e21_V_per_m2": -2.58, "asymmetry": 0.0, "Vzz_axis": "along c", "isotope": "69Ga", "quadrupole_coupling_size_MHz": 10.7, "highest_NQR_line_MHz": 5.34}}}, "ground_state": {"method": "r²SCAN", "program": "dft", "energy_above_hull_meV_per_atom": 14, "magnetic_order": "none"}, "notes_on_the_results": {"notes": ["In 10²¹ V/m², Vzz comes out as −0.03 (asymmetry 0.00) at Ag1. That isn't given as a value, since it changes much with the k-points.", "By Löwdin's projections, Ga's p orbital along the axis of Vzz holds 1.05 electrons, and the two across it 0.85 each on average. These counts move charge from anions to cations, so they compare only between sites with like neighbours, and to about 0.03 electron. In our tests an imbalance of under 0.2 electron followed the gradient poorly.", "At Sc1, Sc2, Sc3 and Ag2, a coarser mesh of k-points may change the gradient by up to a quarter, or by 0.04 × 10²¹ V/m² where it is small.", "At Sc1 the asymmetry comes out as 0.00, and 45Sc's coupling and highest NQR line as 0.136 and 0.029 MHz. Only Vzz is given as a value, and it shows only that the gradient is near zero, since in a metal so small a one may be mostly the k-mesh's noise."]}, "run_times": {"this_property": ["r²SCAN single point with electric field gradients, 2 runs (10 atoms): 9 s (1,014 k-points) and 16 s (2,028 k-points) on 16 vCPUs (AMD EPYC).", "r²SCAN single point (10 atoms, 400 k-points): 35 s on 4 vCPUs (AMD EPYC).", "Together these used 9.0 vCPU-minutes."]}}